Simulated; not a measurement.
{"molecule": "Zn(dmae)2", "what": "The cross section and rate for the ionisation of bis(2-dimethylaminoethoxo)zinc by electrons, with its polarisability, in the gas", "formula": "C8H20N2O2Zn", "ligands": {"dmae": "2-dimethylaminoethoxo"}, "about": "Each species is calculated as one molecule in vacuum, in its lowest form found. Molecules are chosen to fill series, and some have never been made.", "series": ["The ions of M(dmae)2, in the gas", "The ions of Zn(dmae)X, in the gas", "The ions of ZnX2, in the gas", "The ions of ZnMe₂₋ₙ(dmae)ₙ, in the gas", "The ions of ZnCl₂₋ₙ(dmae)ₙ, in the gas"], "method": {"structure": "The lowest form found of the neutral, a singlet, from starts that the learned potential OrbMol-v2 proposed. It was relaxed in ωB97X-D3(BJ), in PySCF.", "cross_section": "The binary-encounter-Bethe (BEB) model of Kim and Rudd (Phys. Rev. A 50, 3954), a formula with no fitted constant, on the binding and kinetic energies of Hartree–Fock orbitals from PySCF 2.15.1. Those are in def2-TZVP. The level with the largest share (98%) of the orbital that ωB97X-D3(BJ)'s ion lacks is moved to ωB97M-V's vertical ionisation energy, as is any that lies above that, and the others keep Hartree–Fock's energies, which are often too deep. The rates depend strongly on those levels, so they're rougher than the peak. It's the total over all the ions that a collision gives, but leaves out excitation followed by autoionisation. Orbitals of like energies are listed together. Atoms beyond Ne have that basis uncontracted, and SBKJC core potentials, after Huo and Kim (Chem. Phys. Lett. 319, 576). Ionisation from those cores is left out.", "on_G₀W₀'s_levels": "The same sum, on ωB97X-D3(BJ)'s orbitals in that basis, with their binding energies from PySCF's G₀W₀ (density-fitted, by analytic continuation), and with no level moved. Each estimates a band of the photoelectron spectrum, without spin–orbit coupling, though beyond about 20 eV a real band often breaks up into satellites. Levels that DFT puts deeper than 40 eV only keep DFT's energies, and are marked so. A level's make-up is Löwdin's, in the free atoms' orbitals.", "dipole_and_polarisability": "ωB97M-V without its VV10 term, in PySCF, with all electrons in x2c-TZVPPall and diffuse functions. The polarisability is the electronic part alone, from the dipole in small static fields."}, "checks_against_measurements": ["On 13 measured peak cross sections of main-group molecules (etchants, CO2 and halides of Si, Ga, Ge and Sn), BEB on Hartree–Fock's levels is off by a mean of 1.54 Å² (20.6%), and it misses the limits that were set beforehand (20% in values, 50% in their differences, and 85% of those with the right sign). Its mean signed error is -9.8%, and its largest is 3.71 Å². Its differences between related molecules are 38% off, and 10 of the 11 that are clearly not zero have the right sign. On those 13, BEB on G₀W₀'s levels is off by 22.7%, and misses the limits too. On 7 more (alcohols, oxides of nitrogen and C2H2), which are too few to judge, the two are off by 12.5% and 20.6%, or 16.1% and 19.5% with a rough value for SiMe4.", "The rates, and the cross sections away from the peak, aren't checked.", "On 240 measured photoelectron bands up to 20 eV, of 50 small closed-shell molecules with no metal (matched in order), G₀W₀ is off by a mean of 0.24 eV (1.6%) and at most 1.0 eV, which passes the limit of 3% that was set beforehand. On 58 measured first bands of closed shells, many with heavy atoms, G₀W₀ is off by a mean of 0.15 eV (1.3%) and at most 0.5 eV, which passes the limit of 3% that was set beforehand. Radicals' aren't checked.", "On 16 measured polarisabilities (of hydrides, halides, three metallocenes and OsO4), ωB97M-V is off by a mean of 0.31 Å³ (3.6%), which passes the limit of 6% that was set beforehand, as do its trends. It had no case like this one, so this counts as unchecked."], "vertical_ionisation_energy_eV": {"ωB97M-V": 8.17, "PBE0-D3(BJ)": 7.62, "r²SCAN-D4": 7.27, "B2GP-PLYP-D3(BJ)": 8.28}, "Hartree–Fock_orbitals_[binding_eV,kinetic_eV,electrons]": [[9.8, 60.2, 2, "moved to the ionisation energy"], [10.1, 72.0, 2], [10.3, 53.4, 2], [10.5, 54.9, 2], [11.1, 50.0, 2], [11.5, 46.8, 2], [13.7, 40.0, 6], [14.0, 41.8, 2], [14.3, 44.9, 2], [14.3, 51.8, 2], [14.5, 34.5, 4], [15.3, 29.7, 4], [15.5, 33.2, 2], [15.5, 38.8, 2], [16.1, 36.3, 4], [17.2, 34.9, 2], [17.3, 41.2, 2], [18.0, 40.7, 6], [18.5, 46.2, 2], [19.9, 218.3, 2], [20.1, 270.7, 8], [21.4, 60.5, 2], [21.7, 94.8, 2], [23.6, 41.9, 4], [26.4, 37.0, 4], [26.9, 41.2, 4], [33.7, 59.7, 4], [34.6, 54.8, 4], [104.5, 151.0, 6], [156.7, 79.0, 2], [306.3, 436.0, 16], [424.2, 601.9, 4], [556.8, 794.5, 4]], "BEB_cross_section_Å²": {"10 eV": 0.255, "12 eV": 1.07, "15 eV": 3.0, "20 eV": 8.56, "30 eV": 17.9, "50 eV": 26.8, "70 eV": 29.4, "100 eV": 29.5, "200 eV": 24.6, "500 eV": 15.1, "1000 eV": 9.39}, "its_peak": {"eV": 84, "Å²": 29.7}, "BEB_rate_coefficient_for_Maxwellian_electrons_m³_per_s": {"kT = 2 eV": {"value": 6.1e-16, "with_the_methods'_highest_and_lowest_ionisation_energies": [6e-16, 8.4e-16]}, "kT = 3 eV": {"value": 4.8e-15, "with_the_methods'_highest_and_lowest_ionisation_energies": [4.7e-15, 5.6e-15]}, "kT = 5 eV": {"value": 3.2e-14, "with_the_methods'_highest_and_lowest_ionisation_energies": [3.2e-14, 3.4e-14]}, "kT = 10 eV": {"value": 1.8e-13, "with_the_methods'_highest_and_lowest_ionisation_energies": [1.8e-13, 1.9e-13]}}, "on_G₀W₀'s_levels": {"G₀W₀_levels_[binding_eV,kinetic_eV,electrons,make-up]": [[8.4, 68.7, 2, "74% O 2p"], [8.5, 83.7, 2, "63% O 2p"], [9.0, 59.8, 4, "70% O 2p"], [9.8, 57.8, 2, "57% N 2p, 21% H 1s"], [10.3, 56.1, 2, "29% N 2p, 21% O 2p"], [12.7, 36.9, 2, "49% C 2p, 30% H 1s"], [12.7, 47.8, 4, "40% C 2p, 25% H 1s"], [13.0, 55.9, 4, "40% C 2p, 24% O 2p"], [13.0, 70.9, 2, "39% C 2p"], [13.6, 34.8, 4, "56% C 2p, 36% H 1s"], [14.1, 75.4, 2, "47% C 2p, 23% H 1s"], [14.3, 38.8, 4, "56% C 2p, 30% H 1s"], [14.4, 44.4, 2, "56% C 2p, 34% H 1s"], [14.6, 95.8, 2, "45% C 2p, 23% H 1s"], [14.6, 123.3, 2, "37% C 2p, 33% Zn 3d"], [15.1, 248.2, 4, "80% Zn 3d"], [15.4, 168.4, 4, "52% Zn 3d, 24% C 2p"], [15.4, 197.8, 2, "61% Zn 3d"], [16.0, 64.3, 2, "42% C 2p"], [16.2, 71.2, 2, "40% C 2p"], [16.7, 32.7, 2, "52% C 2p, 21% H 1s"], [16.8, 49.2, 2, "44% C 2p, 23% N 2p"], [16.9, 39.6, 4, "47% C 2p, 22% N 2p"], [19.1, 41.5, 2, "28% H 1s, 26% C 2p"], [19.2, 47.6, 2, "28% H 1s, 24% C 2p"], [20.9, 41.7, 4, "30% C 2s, 29% H 1s"], [23.4, 38.0, 4, "46% C 2s, 30% H 1s"], [23.6, 42.4, 4, "45% C 2s, 20% H 1s"], [28.5, 65.4, 4, "50% O 2s"], [29.3, 49.2, 4, "34% N 2s, 27% C 2s"], [88.8, 150.3, 6, "100% Zn 3p", "DFT's"], [136.0, 78.6, 2, "99% Zn 3s", "DFT's"], [280.3, 435.5, 16, "99% C 1s", "DFT's"], [393.1, 601.4, 4, "100% N 1s", "DFT's"], [520.7, 793.9, 4, "100% O 1s", "DFT's"]], "BEB_cross_section_Å²": {"10 eV": 0.564, "12 eV": 1.79, "15 eV": 4.51, "20 eV": 10.9, "30 eV": 20.9, "50 eV": 30.3, "70 eV": 33.0, "100 eV": 33.1, "200 eV": 27.8, "500 eV": 17.2, "1000 eV": 10.7}, "its_peak": {"eV": 84, "Å²": 33.4}, "BEB_rate_coefficient_for_Maxwellian_electrons_m³_per_s": {"kT = 2 eV": 9.5e-16, "kT = 3 eV": 6.8e-15, "kT = 5 eV": 4.1e-14, "kT = 10 eV": 2.1e-13}, "agreement": "Its first level, at 8.38 eV, is 3% above ωB97M-V's vertical ionisation energy. Its peak is 12% above that on Hartree–Fock's levels, and its rate at kT = 3 eV is 42% above theirs."}, "in_ωB97M-V": {"dipole_moment_D": 4.2, "mean_polarisability_Å³": 21.4}, "atoms_in_ωB97X-D3(BJ)_Å": "Zn 0.000 0.000 0.000; O 0.389 0.258 -1.825; C -0.752 0.165 -2.611; C -1.749 -0.866 -2.051; N -1.970 -0.635 -0.611; C -2.491 -1.810 0.084; C -2.820 0.532 -0.350; H -1.269 1.145 -2.718; H -0.503 -0.156 -3.643; H -1.304 -1.869 -2.150; H -2.708 -0.857 -2.605; H -1.830 -2.671 -0.093; H -2.524 -1.606 1.165; H -3.509 -2.074 -0.262; H -2.825 0.740 0.729; H -2.415 1.413 -0.865; H -3.855 0.360 -0.703; O -0.185 0.633 1.764; C 0.814 0.142 2.595; C 1.236 -1.284 2.198; N 1.501 -1.356 0.749; C 2.774 -0.725 0.377; C 1.435 -2.717 0.222; H 0.472 0.094 3.649; H 1.714 0.796 2.601; H 2.112 -1.632 2.780; H 0.395 -1.966 2.404; H 2.845 -0.678 -0.718; H 2.810 0.301 0.766; H 3.634 -1.289 0.785; H 1.528 -2.685 -0.874; H 2.241 -3.356 0.632; H 0.467 -3.170 0.481", "run_times": ["ωB97X-D3(BJ) relaxations of a neutral species, with its vibrations, and its single points in four functionals and with spin–orbit coupling, and its ions at that structure, its Hartree–Fock orbitals and its dipole in small fields, in PySCF (33 atoms): 2,109 s on 16 vCPUs (AMD EPYC).", "ωB97X-D3(BJ) single points of a neutral and its cation, with the neutral's Hartree–Fock orbitals and G0W0 levels, in PySCF (33 atoms): 723 s on 16 vCPUs (AMD EPYC)."]}